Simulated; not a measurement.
{"formula": "HfZrO4", "space_group": "P-1", "property": "a dopant's or impurity's charge states, levels and formation energy", "of": {"defect": "Cu on Zr's site"}, "series": ["Guests on Zr's site in HfZrO4 (P-1)", "Cu on Zr's site in different crystals"], "results": {"r²SCAN": {"method": {"name": "r²SCAN supercell at one k-point, searched from several starting structures in PBEsol, with more supplied afterwards, corrected for its size, and set against HSE06's band edges, with the energies of the states that are stable or nearly so from a larger supercell of 144 atoms", "program": "VASP 6.6.1 for the supercells and the alignment of the band edges, and our DFT code for the host's permittivities, gap in HSE06 and competing phases, with our own scripts for the search, the relaxations and the size correction", "known_error": "As it's run here, against 45 measured levels of 3d metals on a site (19 in Si or Ge), this method was 0.21 eV off on average, or 17% of the gap (101% at worst), and mostly too high, where guessing mid-gap is 24% off. Any that it didn't find in the gap (8) count as at its edge. That missed our pass mark, since it often mistook the change from one guest to another. As it's run here, 30 levels of 3d metals were 0.19 eV from measured ones on average, or 22% of their mean depth, and mostly too high. Any that it didn't find in the gap (1) count as at its edge. The tests of the method as it's run here weren't blind: the calculation, and our rules for which values count, were refined after results on those cases had been seen, though nothing was fitted to them. With earlier builds and no larger supercell, a blind test passed our mark on 28 levels of Ti to Cu, nearly all in tetrahedral semiconductors, whose depths were 0.18 eV from measured ones on average (21% of the mean depth), though both in gaps of over 3.5 eV were 0.8 eV too high. Formation energies were checked only for 8 interstitial 3d metals in Si, and were 0.43 eV (16%) from measured ones on average, and mostly too low.", "formation_energies": "They are VASP's, all lowered by 0.03 eV, which is our DFT code's difference from it on single points at a charge of −2, each with its own elements. That is because VASP's PAW files here are lighter. At a charge of +3 the shifted energy still lies about 0.20 eV above our DFT code's."}, "values": {"host_band_gap_in_HSE06_eV": 5.38, "stable_charges": [1, -1, -2, -3], "further_charges_may_be_stable": true, "transition_levels": [{"charges": "+1/-1", "above_valence_band_eV": 1.15, "below_conduction_band_eV": 4.23}, {"charges": "-1/-2", "above_valence_band_eV": 1.89, "below_conduction_band_eV": 3.49}, {"charges": "-2/-3", "above_valence_band_eV": 4.05, "below_conduction_band_eV": 1.33}], "formation_energy_with_fermi_level_at_valence_band_top_eV": {"+1": 2.26, "0": 3.64, "-1": 4.57, "-2": 6.46, "-3": 10.51}, "formation_energy_with_fermi_level_in_mid_gap_eV": 1.08, "growth_for_these_energies": {"favours_the_defect": "most", "chemical_potentials_from_elements_at_0_K_eV": {"Cu": -0.47, "Zr": -9.04}, "in_equilibrium_with": ["O₂ gas at 1000 K and 1 bar", "solid CuO from the Materials Project", "solid ZrO₂ from the Materials Project"]}, "unpaired_electrons": {"+1": 0, "-1": null, "-2": 1, "-3": 0}, "capture_of_a_carrier": {"charge_before": -1, "captures": "electron", "zero_phonon_line_eV": 3.49, "relaxation_energy_eV": 0.99, "mean_phonon_energy_meV": null, "huang_rhys_factor": null, "classical_barrier_to_nonradiative_capture_eV": null, "emission_peak_if_radiative_eV": 2.5, "emission_width_at_300_K_eV": null}}, "bader_charges": {"method": "Bader's partition of r²SCAN's density in our DFT code, on VASP's structures and spins, in units of e. They are usually much smaller than formal charges.", "by_the_cell's_charge": {"+3": {"guest": 1.33, "atom_that_it_replaces": 2.69, "nearest_neighbours": [{"element": "O", "count": 4, "mean_charge": -1.19, "in_the_perfect_crystal": -1.35}]}, "+1": {"guest": 1.34, "atom_that_it_replaces": 2.69, "nearest_neighbours": [{"element": "O", "count": 4, "mean_charge": -1.21, "in_the_perfect_crystal": -1.35}]}, "−1": {"guest": 1.45, "atom_that_it_replaces": 2.69, "nearest_neighbours": [{"element": "O", "count": 6, "mean_charge": -1.26, "in_the_perfect_crystal": -1.35}]}, "−2": {"guest": 1.21, "atom_that_it_replaces": 2.69, "nearest_neighbours": [{"element": "O", "count": 4, "mean_charge": -1.31, "in_the_perfect_crystal": -1.35}]}, "−3": {"guest": 0.77, "atom_that_it_replaces": 2.69, "nearest_neighbours": [{"element": "O", "count": 3, "mean_charge": -1.31, "in_the_perfect_crystal": -1.34}]}}}, "second_code": {"method": "Our DFT code repeated the stable states in r²SCAN as single points on VASP's structures and spins, with its own PAW files and its own energies of the elements. It then searched each for a lower electronic state, with the spin free and the atoms held. The structures, the band edges, any change in a larger supercell and any hydrogen-like estimate are taken from the first calculation, so those aren't checked.", "levels_above_valence_band": {"(+1/−1)": {"VASP_eV": 1.15, "dft_eV": 1.19, "difference_as_percent_of_the_gap": 0.7}, "(−1/−2)": {"VASP_eV": 1.89, "dft_eV": 1.95, "difference_as_percent_of_the_gap": 1.2}, "(−2/−3)": {"VASP_eV": 4.05, "dft_eV": 4.12, "difference_as_percent_of_the_gap": 1.4}}, "formation_energy_from_the_elements_in_mid_gap": {"VASP_eV": 9.69, "dft_eV": 9.65, "difference_as_percent": -0.4}, "search_by_charge": {"+3": "It found no state more than 0.05 eV lower.", "+1": "It found no state more than 0.05 eV lower.", "−1": "It found no state more than 0.05 eV lower.", "−2": "It found no state more than 0.05 eV lower.", "−3": "It found no state more than 0.05 eV lower."}}, "g0w0": {"method": "Our DFT code ran G₀W₀ from r²SCAN, without spin–orbit coupling, on the host's own cell, with a k-mesh of 3×3×3, and on the defect's closed shells, with the supercell's 72 sites and one k-point. A closed shell's quasiparticle gives the level with the atoms held, and our own code corrects that for the cell's size, taking its charge as a point. VASP's energy of the relaxation that follows is added where an electron leaves, and subtracted where one arrives. A level that takes several electrons at once is the mean of its steps. These levels weren't converged in the cell's size or checked against measurements, and a d or f level can depend strongly on the functional from which G₀W₀ starts.", "host's_gap_eV": 5.74, "levels": {"(−2/−3)": {"r²SCAN's_level_as_percent_of_HSE06's_gap": 75, "G₀W₀'s_level_above_its_valence_band_eV": 4.8, "as_percent_of_its_gap": 84, "steps": [{"from_charge": -3, "to_charge": -2, "G₀W₀'s_level_with_the_atoms_held_eV": 3.64, "r²SCAN's_relaxation_energy_eV": 1.11, "change_in_a_larger_supercell_eV": 0.05}]}}}}, "HSE06": {"method": {"name": "HSE06 supercell at one k-point, with the atoms relaxed from where r²SCAN left them after a search in PBEsol, and also from where the other hybrid did, and from the structures that were supplied afterwards, and corrected for its size, with r²SCAN's changes of energy in a larger supercell of 144 atoms", "program": "Our DFT code, after the semilocal runs in VASP 6.6.1, with our own scripts for the search, the relaxations and the size correction", "known_error": "As it's run here, against 45 measured levels of 3d metals on a site (19 in Si or Ge), this method was 0.18 eV off on average, or 16% of the gap (101% at worst), where guessing mid-gap is 24% off. Any that it didn't find in the gap (7) count as at its edge. That missed our pass mark, since it often mistook the change from one guest to another. As it's run here, 30 levels of 3d metals were 0.18 eV from measured ones on average, or 21% of their mean depth. Any that it didn't find in the gap (5) count as at its edge. The tests of the method as it's run here weren't blind: the calculation, and our rules for which values count, were refined after results on those cases had been seen, though nothing was fitted to them."}, "values": {"host_band_gap_eV": 5.45, "stable_charges": [1, -1, -2, -3], "further_charges_may_be_stable": true, "transition_levels": [{"charges": "+1/-1", "above_valence_band_eV": 1.33, "below_conduction_band_eV": 4.12}, {"charges": "-1/-2", "above_valence_band_eV": 1.43, "below_conduction_band_eV": 4.02}, {"charges": "-2/-3", "above_valence_band_eV": 4.3, "below_conduction_band_eV": 1.15}], "capture_of_a_carrier": {"charge_before": -1, "captures": "electron", "zero_phonon_line_eV": 4.02, "relaxation_energy_eV": 1.15, "mean_phonon_energy_meV": null, "huang_rhys_factor": null, "classical_barrier_to_nonradiative_capture_eV": null, "emission_peak_if_radiative_eV": 2.87, "emission_width_at_300_K_eV": null}}}, "DD-RSH-CAM": {"method": {"name": "DD-RSH-CAM supercell at one k-point, with the atoms relaxed from where r²SCAN left them after a search in PBEsol, and also from where the other hybrid did, and from the structures that were supplied afterwards, and corrected for its size, with r²SCAN's changes of energy in a larger supercell of 144 atoms", "program": "Our DFT code, after the semilocal runs in VASP 6.6.1, with our own scripts for the search, the relaxations and the size correction", "known_error": "As it's run here, against 42 measured levels of 3d metals on a site (19 in Si or Ge), this method was 0.23 eV off on average, or 19% of the gap (89% at worst), where guessing mid-gap is 24% off. Any that it didn't find in the gap (7) count as at its edge. That missed our pass mark, since it often mistook the change from one guest to another. It gave no value for 3 more. As it's run here, 27 levels of 3d metals were 0.44 eV from measured ones on average, or 51% of their mean depth. We count that as a miss. Any that it didn't find in the gap (7) count as at its edge. It gave no value for 3 more, which may be the harder ones. The tests of the method as it's run here weren't blind: the calculation, and our rules for which values count, were refined after results on those cases had been seen, though nothing was fitted to them."}, "values": {"host_band_gap_eV": 6.53, "stable_charges": [3, 1, -2, -3], "further_charges_may_be_stable": true, "transition_levels": [{"charges": "+3/+1", "above_valence_band_eV": 0.84, "below_conduction_band_eV": 5.68}, {"charges": "+1/-2", "above_valence_band_eV": 2.07, "below_conduction_band_eV": 4.46}, {"charges": "-2/-3", "above_valence_band_eV": 5.79, "below_conduction_band_eV": 0.73}]}}}, "formation_energy_from_the_elements_in_mid_gap": {"about": "The guest comes from its element at 0 K, and any atom that it replaces returns to its own, so no compound limits their chemical potentials. The Fermi level is in the middle of HSE06's gap, and each method has its own lowest charge there. The elements have r²SCAN's structures and magnetic orders in each method, but for weak moments and moves worth under 0.05 eV, and any change that r²SCAN found in a larger supercell is added in each, unless the notes on HSE06 say otherwise. Unless it's noted otherwise, the r²SCAN and rev-vdW-DF2 values are VASP's, shifted by our DFT code's difference from it on single points in r²SCAN. The HSE06 value comes from the same code and supercells as its levels, with no dispersion forces. The rev-vdW-DF2 value comes from single points in VASP on r²SCAN's structures and spins, at each charge within 0.5 eV of the lowest in r²SCAN. HSE06's and rev-vdW-DF2's formation energies haven't been checked against measurements. HSE06's value rests on elemental Zr, and a hybrid is poorly suited to a metal with partly filled d bands.", "r²SCAN": {"program": "VASP, shifted towards our DFT code", "charge": -2, "energy_eV": 9.65}, "HSE06": {"program": "our DFT code", "charge": -2, "energy_eV": 9.41, "by_charge_with_fermi_level_at_valence_band_top_eV": {"+1": 10.77, "−1": 13.44, "−2": 14.86, "−3": 19.16}}, "rev-vdW-DF2": {"program": "VASP, shifted towards our DFT code", "charge": -2, "energy_eV": 9.38}, "agreement": {"on_the_sign": "they agree", "spread_eV": 0.27, "spread_as_percent_of_the_mean_size": 3}}, "explaining_quantities": {"about": "These are for the first supercell, and the charges that came out stable, except those whose energy is only an estimate. Each functional relaxes from the last one's structure, and stops once it's predicted to gain under 8 meV more (16 in r²SCAN, after its first step), so distances may be a few hundredths of an Å off its own minimum, or still the last one's. One k-point can split bonds that should be equal, by as much as 6% for a soft centre in a narrow gap, and so a splitting of that size doesn't show a real distortion. A guest's move off its site may be false too. Orbitals are Kohn–Sham ones at the supercell's one k-point, which misses the band edges, and count from that functional's own valence-band top with no correction for the cell's charge, so they aren't transition levels. The nearest atoms needn't all be bonded.", "host_band_edges_on_r²SCAN's_structure_with_the_mean_potentials_aligned": {"r²SCAN": {"valence_band_top_eV": 0.0, "conduction_band_bottom_eV": 4.29}, "HSE06": {"valence_band_top_eV": -0.7, "conduction_band_bottom_eV": 4.68}}, "host_static_permittivity_in_r²SCAN_principal_values": [15.5, 19.6, 21.4], "r²SCAN": {"moments_and_shares": "within VASP's atomic spheres", "nearest_atoms_of_the_replaced_atom_Å": {"O": [2.06, 2.07, 2.15, 2.16, 2.18, 2.26, 2.27]}, "by_charge": {"+3": {"is_settled": false, "nearest_atoms_Å": {"O": [1.79, 1.83, 1.85, 1.89, 2.33], "Hf": [2.86, 2.93]}, "guest_off_its_site_Å": 0.89, "largest_move_of_a_host_atom_Å": 1.57, "the_cell's_moment_μB": 0, "highest_filled_orbital": {"eV": 0.03, "percent_on_the_guest": 10}, "lowest_empty_orbital": {"eV": 1.32, "percent_on_the_guest": 46}}, "+1": {"no_atom_moved_in_this_functional": true, "nearest_atoms_Å": {"O": [1.82, 1.87, 1.88, 1.92, 2.94, 2.96], "Hf": [2.98]}, "guest_off_its_site_Å": 0.76, "largest_move_of_a_host_atom_Å": 0.99, "the_cell's_moment_μB": 0, "highest_filled_orbital": {"eV": 0.0, "percent_on_the_guest": 4}, "lowest_empty_orbital": {"eV": 1.22, "percent_on_the_guest": 47}}, "-1": {"is_settled": false, "no_atom_moved_in_this_functional": true, "nearest_atoms_Å": {"O": [1.95, 1.98, 2.07, 2.14, 2.15, 2.29, 2.77]}, "guest_off_its_site_Å": 0.27, "largest_move_of_a_host_atom_Å": 0.25, "the_cell's_moment_μB": 2, "moment_on_the_guest_μB": 0.92, "highest_filled_orbital": {"eV": 0.03, "percent_on_the_guest": 0}, "lowest_empty_orbital": {"eV": 1.09, "percent_on_the_guest": 52}}, "-2": {"no_atom_moved_in_this_functional": true, "nearest_atoms_Å": {"O": [1.9, 1.94, 1.95, 2.09, 2.85, 2.92], "Hf": [3.0]}, "guest_off_its_site_Å": 0.71, "largest_move_of_a_host_atom_Å": 0.25, "the_cell's_moment_μB": 1, "moment_on_the_guest_μB": 0.65, "highest_filled_orbital": {"eV": 0.66, "percent_on_the_guest": 40}, "lowest_empty_orbital": {"eV": 2.53, "percent_on_the_guest": 68}}, "-3": {"nearest_atoms_Å": {"O": [1.93, 1.94, 1.97, 2.54, 2.88, 2.97], "Hf": [2.97]}, "guest_off_its_site_Å": 0.95, "largest_move_of_a_host_atom_Å": 0.28, "the_cell's_moment_μB": 0, "highest_filled_orbital": {"eV": 2.92, "percent_on_the_guest": 80}, "lowest_empty_orbital": {"eV": 4.53, "percent_on_the_guest": 0}}}}, "HSE06": {"moments_and_shares": "Hirshfeld's and Voronoi's, in our DFT code", "nearest_atoms_of_the_replaced_atom_Å": {"O": [2.05, 2.06, 2.14, 2.16, 2.17, 2.26, 2.27]}, "by_charge": {"+3": {"is_settled": false, "nearest_atoms_Å": {"O": [1.8, 1.83, 1.86, 2.39], "Hf": [2.86, 2.92]}, "guest_off_its_site_Å": 0.92, "largest_move_of_a_host_atom_Å": 1.57, "the_cell's_moment_μB": 0, "highest_filled_orbital": {"eV": 0.0, "percent_on_the_guest": 2}, "lowest_empty_orbital": {"eV": 2.83, "percent_on_the_guest": 44}}, "+1": {"nearest_atoms_Å": {"O": [1.79, 1.85, 1.86, 1.89, 2.95, 2.98], "Hf": [2.98]}, "guest_off_its_site_Å": 0.77, "largest_move_of_a_host_atom_Å": 1.01, "the_cell's_moment_μB": 0, "highest_filled_orbital": {"eV": -0.03, "percent_on_the_guest": 1}, "lowest_empty_orbital": {"eV": 2.6, "percent_on_the_guest": 45}}, "-1": {"nearest_atoms_Å": {"O": [1.93, 1.95, 2.05, 2.13, 2.13, 2.28, 2.77]}, "guest_off_its_site_Å": 0.27, "largest_move_of_a_host_atom_Å": 0.26, "the_cell's_moment_μB": 2, "moment_on_the_guest_μB": 1.04, "highest_filled_orbital": {"eV": 0.03, "percent_on_the_guest": 0}, "lowest_empty_orbital": {"eV": 2.37, "percent_on_the_guest": 50}}, "-2": {"nearest_atoms_Å": {"O": [1.9, 1.93, 1.95, 2.1, 2.82, 2.91, 2.99]}, "guest_off_its_site_Å": 0.68, "largest_move_of_a_host_atom_Å": 0.25, "the_cell's_moment_μB": 1, "moment_on_the_guest_μB": 0.74, "highest_filled_orbital": {"eV": 0.26, "percent_on_the_guest": 20}, "lowest_empty_orbital": {"eV": 4.53, "percent_on_the_guest": 68}}, "-3": {"nearest_atoms_Å": {"O": [1.95, 1.97, 2.54, 2.92, 2.98], "Hf": [3.01]}, "guest_off_its_site_Å": 0.9, "largest_move_of_a_host_atom_Å": 0.28, "the_cell's_moment_μB": 0, "highest_filled_orbital": {"eV": 2.74, "percent_on_the_guest": 73}, "lowest_empty_orbital": {"eV": 5.71, "percent_on_the_guest": 0}}}}, "DD-RSH-CAM": {"moments_and_shares": "Hirshfeld's and Voronoi's, in our DFT code", "nearest_atoms_of_the_replaced_atom_Å": {"O": [2.05, 2.06, 2.13, 2.15, 2.16, 2.26, 2.28]}, "by_charge": {"+3": {"nearest_atoms_Å": {"O": [2.0, 2.0, 2.11, 2.12, 2.63, 3.03]}, "guest_off_its_site_Å": 0.31, "largest_move_of_a_host_atom_Å": 1.08, "the_cell's_moment_μB": 4, "moment_on_the_guest_μB": 0.9, "highest_filled_orbital": {"eV": -0.09, "percent_on_the_guest": 0}, "lowest_empty_orbital": {"eV": 3.3, "percent_on_the_guest": 2}}, "+1": {"nearest_atoms_Å": {"O": [1.94, 1.95, 2.01, 2.03, 2.15, 2.7, 2.71]}, "guest_off_its_site_Å": 0.78, "largest_move_of_a_host_atom_Å": 1.47, "the_cell's_moment_μB": 2, "moment_on_the_guest_μB": 0.86, "highest_filled_orbital": {"eV": 0.05, "percent_on_the_guest": 4}, "lowest_empty_orbital": {"eV": 4.71, "percent_on_the_guest": 1}}, "-2": {"nearest_atoms_Å": {"O": [1.91, 1.94, 1.97, 2.12, 2.76, 2.89, 2.94]}, "guest_off_its_site_Å": 0.64, "largest_move_of_a_host_atom_Å": 0.25, "the_cell's_moment_μB": 1, "moment_on_the_guest_μB": 0.86, "highest_filled_orbital": {"eV": 0.05, "percent_on_the_guest": 1}, "lowest_empty_orbital": {"eV": 6.78, "percent_on_the_guest": 0}}, "-3": {"nearest_atoms_Å": {"O": [2.05, 2.1, 2.15, 2.48, 2.51, 2.6, 2.7]}, "guest_off_its_site_Å": 0.33, "largest_move_of_a_host_atom_Å": 0.23, "the_cell's_moment_μB": 0, "highest_filled_orbital": {"eV": 2.28, "percent_on_the_guest": 74}, "lowest_empty_orbital": {"eV": 6.78, "percent_on_the_guest": 0}}}}}, "structure": {"host": {"relaxed_in": "r²SCAN", "relaxed_by": "our DFT code", "cell": {"a": 5.133, "b": 5.204, "c": 5.312, "alpha": 89.89, "beta": 80.57, "gamma": 89.85}, "sites": [["Hf", "2i", 0.2229, 0.4587, 0.2084], ["Zr", "2i", 0.2246, 0.0427, 0.7095], ["O", "2i", 0.0505, 0.7554, 0.9784], ["O", "2i", 0.052, 0.7403, 0.4782], ["O", "2i", 0.4289, 0.167, 0.3435], ["O", "2i", 0.4318, 0.3345, 0.8447]], "starting_structure": "an ordered model of a disordered alloy, made by putting other elements into a structure from the Materials Project or the Crystallography Open Database and relaxing it with the learned potential PET-OMat"}, "defect_in_r²SCAN": {"supercell_vectors_Å": [[-6.006, 5.199, -5.218], [-6.042, -5.209, -5.214], [-3.35, 0.023, 10.493]], "the_16_nearest_atoms_from_the_guest_by_charge_Å": {"+3, not settled": [["O", 1.43, 0.57, 0.9], ["O", 0.85, -0.09, -1.62], ["O", -1.56, 0.25, -0.96], ["O", -0.97, 0.21, 1.61], ["O", 0.78, -1.97, 0.96], ["Hf", -2.22, 1.74, 0.48], ["Hf", -0.38, 1.32, -2.58], ["O", -0.49, -2.48, 1.48], ["Hf", 0.57, 1.32, 2.68], ["O", -1.14, -2.61, -1.19], ["O", -1.0, 2.75, -1.14], ["O", -0.62, 2.8, 1.46], ["Hf", 3.06, 1.74, 0.45], ["Zr", 2.51, -1.2, -2.25], ["Zr", -2.56, -1.39, -2.09], ["O", 1.84, -2.44, 1.9]], "+1": [["O", 0.84, 1.61, -0.09], ["O", -0.93, -1.47, 0.71], ["O", 1.35, -0.88, -0.96], ["O", -1.31, 1.03, 0.95], ["O", -1.93, 1.28, -1.82], ["O", -1.49, -1.62, -1.98], ["Hf", 0.18, 2.27, 1.93], ["O", 1.31, 0.72, 2.61], ["O", 1.84, -1.89, 1.58], ["Zr", -2.08, -0.41, 2.4], ["Hf", -2.5, -2.51, -0.32], ["Hf", 0.13, -3.0, 1.92], ["Hf", 2.53, -2.54, -0.3], ["Hf", -2.48, 2.6, -0.3], ["Zr", 2.15, -0.41, -2.93], ["O", 0.27, 0.63, -3.59]], "-1, not settled": [["O", 1.67, -1.01, -0.07], ["O", 0.65, 0.73, -1.72], ["O", 1.02, 1.55, 0.93], ["O", -1.17, -1.5, -0.98], ["O", -1.65, 1.17, -0.73], ["O", -0.77, -1.37, 1.66], ["O", -1.37, 1.27, 2.04], ["Zr", 2.37, -0.38, -1.97], ["Hf", -0.56, 2.23, -2.37], ["Zr", -2.78, -0.38, -1.94], ["Hf", -2.29, -2.47, 0.69], ["O", 1.15, -1.89, -2.69], ["Hf", -2.27, 2.62, 0.69], ["Hf", 0.31, 2.2, 2.83], ["O", -3.53, -1.04, -0.06], ["O", 3.45, 1.2, -0.75]], "-2": [["O", 0.9, 1.68, 0.09], ["O", 1.47, -0.95, -0.83], ["O", -0.99, -1.47, 0.82], ["O", -1.43, 1.13, 1.03], ["O", 0.39, 0.74, -2.72], ["O", -1.53, -1.62, -1.89], ["Hf", 0.16, 2.26, 1.97], ["O", -2.09, 1.32, -1.74], ["O", 1.31, 0.73, 2.7], ["O", 1.84, -1.9, 1.72], ["Zr", -2.1, -0.36, 2.42], ["Zr", 2.02, -0.33, -2.77], ["Hf", -2.52, -2.5, -0.21], ["Hf", 0.11, -2.96, 1.99], ["Hf", 2.58, -2.51, -0.21], ["Hf", -2.48, 2.61, -0.22]], "-3": [["O", 0.67, 1.81, -0.04], ["O", -1.22, -1.33, 0.73], ["O", 1.34, -0.93, -1.09], ["O", -1.82, 1.44, 1.02], ["O", 1.65, -1.76, 1.58], ["Hf", -0.06, 2.36, 1.8], ["O", 1.14, 0.89, 2.59], ["O", 0.22, 0.89, -2.88], ["O", -1.74, -1.49, -2.03], ["Zr", -2.27, -0.19, 2.25], ["O", -2.29, 1.46, -1.88], ["Hf", -0.09, -2.81, 1.85], ["Hf", 2.42, -2.4, -0.36], ["Zr", 1.83, -0.21, -2.92], ["O", 0.66, -3.46, -0.05], ["Hf", -2.72, -2.34, -0.33]]}}}, "notes": {"on all the methods": ["Charges from +3 to −3 were calculated, in a supercell of 72 atoms whose images lie 9.5 Å apart. There, at one mean-value k-point, away from Γ, VASP relaxed 178 defect structures with PBEsol, and then, with r²SCAN, the best at each charge that the defect held. A relaxation stops, often at its first step in the second functional, once it is predicted to gain under 4 meV more in the first or 8 meV in the second (16 after its first step), and that gain is counted. One that runs out of steps may have up to 50 meV left. The size correction (after Kumagai and Oba) uses a static permittivity of 16 to 21 by axis. Of the structures in PBEsol, 76 began from random distortions, at charges of +3, +2, +1, 0, −1, −2 and −3, and 23 of these came to no usable end. Where PBEsol left other forms near the best there, the lowest few were relaxed in r²SCAN too. Last, 16 in PBEsol began from the best structure of a nearby charge. That stage found no clearly lower state that is counted. Since the first supercell's size can decide between close structures, three more of them, at a charge of +1, were relaxed in r²SCAN in a larger one too. No clearly lower state came of that. Afterwards the best structure was relaxed again in r²SCAN with another net moment: 2 μB at +1, 4 μB at +1 and 3 μB at 0. Such starting structures were picked by the spins that a hybrid or a second code had found in a first pass, by close d orbitals, or by the next charge's new spin. That gave a lower state, in the first supercell by 0.12 eV at 0 (from 1 to 3 μB). After all that, two more structures were supplied, since other runs of ours suggested a lower state or a further stable charge. At +1 there were two that we had relaxed from the same defect's structure in a like crystal. Each was relaxed in r²SCAN in the first supercell and, if it was sound there, in the larger one, which decides. That lowered r²SCAN's own state by 0.67 eV at +1. No such find was supplied at other charges, whose changes in the larger supercell stay as they were.", "Only the nearest neighbours are listed, so longer bonds may be left out.", "Every value leaves out spin–orbit coupling, which in r²SCAN hardly changes the host's gap.", "The host was relaxed with its symmetry kept. On a coarser k-mesh that both codes took, VASP's gap with the supercell's PAW files differs from our DFT code's in HSE06 by −0.027 eV (−0.5%), and in DD-RSH-CAM by −0.047 eV (−0.7%). The conduction-band bottom is set by our DFT code's gap, so depths below it from VASP's cells would change by as much against VASP's own.", "DD-RSH-CAM's share of exact exchange comes from the electronic permittivity in r²SCAN, and wasn't made self-consistent. Fitted to the screening in the random-phase approximation on r²SCAN's bands, its inverse range is 1.49 Å⁻¹.", "The search can still miss a lower structure. In 91 settled defects of a random sample, twelve further random starting structures at each charge that they held lowered the least energy at some Fermi level by over 0.1 eV in 11, in r²SCAN's first supercell. The median of those falls was 0.4 eV (17% of the gap), and the largest 1.9 eV. Counting unstable charges too, 27 of 424 states fell by over 0.1 eV. This record's values include no such further random structures.", "To scale any error here, 0.1 eV is 1.9% of this crystal's gap in HSE06. The tests and other runs of ours that the methods' notes cite mostly used earlier builds of the programs."], "on r²SCAN": ["Aligned by the mean electrostatic potential, HSE06's valence-band top lies 0.70 eV below r²SCAN's, and its conduction-band bottom 0.39 eV above r²SCAN's, whose gap is 4.29 eV with the supercell's settings. Unless it is said below, a deep level stays put while those edges move, so its depth changes by that edge's shift.", "With r²SCAN, VASP also relaxed the states that are stable or nearly so in a larger supercell, of 144 atoms whose images lie 12.4 Å apart, and corrected them likewise. That changed their energies by +0.28 eV at +3, +0.15 eV at +2, +0.05 eV at +1, +0.02 eV at 0, +0.03 eV at −1, +0.04 eV at −2 and +0.09 eV at −3. The results include those changes, while the structures and the relaxation that follows a capture are the first cell's. Any other charge takes the change of the nearest one that was repeated. Counting from the valence-band top, the first cell alone gave (+3/+1) at 0.28 eV; (+1/−1) at 1.16 eV; (−1/−2) at 1.88 eV; (−2/−3) at 4.00 eV. Not all of that is settled. A still larger cell might move (+3/+1) by up to as much again, either way.", "The level (+1/−1) takes more than one electron at once (negative U), and there the charge 0 lies 0.22 eV higher.", "At a charge of −3, it has 3 O at 1.93 to 1.97 Å, where Zr had 7 O at 2.05 to 2.27 Å (of which 4 O are now 2.54 to 3.30 Å away), and lies 1.0 Å off the site. At a charge of −2, with one unpaired electron and 66% of the atoms' spin on one Cu, it has 4 O at 1.90 to 2.09 Å, where Zr had 7 O at 2.05 to 2.27 Å (of which 3 O are now 2.85 to 3.02 Å away), and lies 0.7 Å off the site. At a charge of −1, with two unpaired electrons and 48% of the atoms' spin on one Cu, it has 6 O at 1.95 to 2.29 Å, where Zr had 7 O at 2.05 to 2.27 Å (of which 1 O is now 2.77 Å away), and lies 0.3 Å off the site. At a charge of +1, it has 4 O at 1.82 to 1.92 Å, where Zr had 7 O at 2.05 to 2.27 Å (of which 3 O are now 2.94 to 3.66 Å away), and lies 0.8 Å off the site, and one O atom has moved 1.0 Å away from the defect's site, and two O have formed a bond of 1.49 Å. At a charge of +3, it has 4 O at 1.79 to 1.89 Å, where Zr had 7 O at 2.05 to 2.27 Å (of which 3 O are now 2.33 to 3.09 Å away), and lies 0.9 Å off the site, and one O atom has moved 1.6 Å off its site, and two O have formed a bond of 1.47 Å.", "At a charge of −1 the defect can capture an electron from the conduction-band bottom, which frees 3.49 eV. The atoms then move, by 8.0 amu^½ Å in mass-weighted distance, and give 0.99 eV to phonons, so the emission peaks at 2.50 eV. Of that relaxation, 0.31 eV is the correction for the cell's size, mostly for the ions' polarisation beyond it. The motion and its forces are only those within the cell. Any error in HSE06's gap passes into these energies. So this capture's relaxation probably includes a step from one well to another, which one pair of parabolas doesn't describe, and no phonon energy, Huang–Rhys factor, barrier or width is given. This isn't the light of a transition within Cu's own d or f shells, which wasn't calculated. The electron is taken from its band's edge, though by this method it first traps itself in this crystal, by 0.17 eV, which would lower the zero-phonon line by as much. In our tests of an earlier version of this method in GaN, emission peaks were 0.15 to 0.9 eV too low, or 4 to 26% of its gap.", "Where Cu has a partly filled d or f shell, its levels are less sure, since r²SCAN misplaces such a shell. The spin isn't settled, since in the first supercell, with no unpaired electrons the charge of −1 lies only about 0.05 eV higher than with two.", "At a charge of +3, some of the holes are in a bond between the host's own O atoms. In r²SCAN the lowest such bond that we found in the perfect crystal, calculated likewise, has its own level (+2/0) 0.42 eV above the valence-band top. The defect's state in r²SCAN lies 0.52 eV higher than it would with such holes in such bonds far away, so they are taken as the host's, and that method counts no charge from +3 up. Whether a charge more positive than +1 is stable isn't known, since that turns on an energy that this method can't give.", "These numbers aren't settled, and are only for information. With the Fermi level at the valence-band top, the formation energy came out at 1.94 eV at a charge of +3 and 2.28 eV at +2. Counted from the valence-band top, the runs put the level (+3/+1) at 0.16 eV.", "O₂ is taken as no richer than at 1000 K and 1 bar, and all else is at 0 K. With the Fermi level less than 2.15 eV below the conduction-band bottom its energy is below zero, so it would form until it had pushed the Fermi level back.", "HSE06 often makes so wide a gap too narrow, by a few tenths of an eV or, in the widest, by over 2 eV, so levels may lie further from one edge or both than is given, and one just inside the true gap may be missed. The edges' error also passes into the formation energies of charged states, and of those with a shallow or localised carrier.", "The chemical potentials rest on energies at 0 K in r²SCAN, by our DFT code, of the elements, the host and any competing phases, each relaxed within its symmetry and searched for lower magnetic states in small cells. Those phases were picked from lists of known and predicted crystals by earlier calculations and learned potentials' estimates, so one may have been missed. Unmeasured cells that seem to be only the host with a little of the guest weren't counted."], "on HSE06": ["Our DFT code then relaxed the perfect cell and 20 of the defect's structures in HSE06, on the same lattice. The perfect cell's atoms moved by up to 0.02 Å, which gained 0.10 eV, and the defect's structures were given the same moves beforehand. The valence-band top and the gap of 5.45 eV are HSE06's by our DFT code for the crystal's own cell, whose atoms were relaxed likewise, but on a k-mesh and with its symmetry kept. That widened the gap by 0.07 eV.", "At a charge of +3, some of the holes are in a bond between the host's own O atoms. In HSE06 the lowest such bond that we found in the perfect crystal, calculated likewise, has its own level (+2/0) 0.58 eV above the valence-band top. The defect's state in HSE06 lies 0.48 eV higher than it would with such holes in such bonds far away, so they are taken as the host's, and that method counts no charge from +3 up. Whether a charge more positive than +1 is stable isn't known.", "At each structure's end our DFT code searched for a lower electronic state, with the net spin free. The atoms were held in that search, so it can miss a state that is lower only once they have moved. For the states that count it found none more than 0.03 eV lower.", "At a charge of +3 the defect was also relaxed from the structure and spin that it has in DD-RSH-CAM, which gave no clearly lower state that it holds tightly. At a charge of +2 the defect was also relaxed from the structure and spin that it has in DD-RSH-CAM, which gave no clearly lower state that it holds tightly. At a charge of +1 the defect was also relaxed from the structure and spin that it has in DD-RSH-CAM, which gave no clearly lower state that it holds tightly. At a charge of −1 the defect was also relaxed from the structure and spin that it has in DD-RSH-CAM, which gave no clearly lower state that it holds tightly. At a charge of −3 the defect was also relaxed from the structure and spin that it has in DD-RSH-CAM, which gave no clearly lower state that it holds tightly. Last, this hybrid relaxed the defect straight from each supplied structure. At +1 that gave the state that counts, whose gain on relaxing is from there.", "With r²SCAN, VASP also relaxed the states that are stable or nearly so in a larger supercell, of 144 atoms whose images lie 12.4 Å apart, and corrected them likewise. That changed their energies by +0.28 eV at +3, +0.15 eV at +2, +0.05 eV at +1, +0.02 eV at 0, +0.03 eV at −1, +0.04 eV at −2 and +0.09 eV at −3. HSE06 wasn't run in that cell, and its energies at those charges are given the same changes. A still larger cell might move a level by up to as much again, either way. Any other charge takes the change of the nearest one that was repeated.", "As the Fermi level rises through the gap, the defect's charge seems to go from +3 to +1, then −1, then −2, then −3. (+3/+1) isn't settled, and came out 0.34 eV above the valence-band top and 5.11 eV below the conduction-band bottom. It takes more than one electron at once (negative U), and there the charge +2 lies 0.27 eV higher. (+1/−1) lies 1.33 eV above the valence-band top and 4.12 eV below the conduction-band bottom. It takes more than one electron at once (negative U), and there the charge 0 lies 0.42 eV higher. (−1/−2) lies 1.43 eV above the valence-band top and 4.02 eV below the conduction-band bottom. (−2/−3) lies 4.30 eV above the valence-band top and 1.15 eV below the conduction-band bottom.", "Counting from the valence-band top, the study from r²SCAN's energies, in HSE06's gap of 5.38 eV on r²SCAN's structure, has (+3/+1) at 0.16 eV; (+1/−1) at 1.15 eV; (−1/−2) at 1.89 eV; (−2/−3) at 4.05 eV. Not all of that study's levels are settled.", "At a charge of −2, with one unpaired electron and 73% of the atoms' spin on one Cu, it has 4 O at 1.90 to 2.10 Å, where Zr had 7 O at 2.04 to 2.27 Å (of which 3 O are now 2.82 to 2.99 Å away), and lies 0.7 Å off the site. At a charge of −1, with two unpaired electrons and 52% of the atoms' spin on one Cu, it has 6 O at 1.93 to 2.28 Å, where Zr had 7 O at 2.04 to 2.27 Å (of which 1 O is now 2.77 Å away), and lies 0.3 Å off the site. At a charge of +1, it has 4 O at 1.79 to 1.89 Å, where Zr had 7 O at 2.04 to 2.27 Å (of which 3 O are now 2.95 to 3.68 Å away), and lies 0.8 Å off the site, and one O atom has moved 1.0 Å away from the defect's site, and two O have formed a bond of 1.46 Å.", "The defect's own relaxation in HSE06 gained 0.15 eV at +3, 0.20 eV at +2, 0.05 eV at +1, 0.07 eV at 0, 0.02 eV at −1, 0.01 eV at −2 and 0.03 eV at −3.", "At a charge of −1 the defect can capture an electron from the conduction-band bottom, which frees 4.02 eV. The atoms then move, by 7.9 amu^½ Å in mass-weighted distance, and give 1.15 eV to phonons, so the emission peaks at 2.87 eV. Of that relaxation, 0.35 eV is the correction for the cell's size, mostly for the ions' polarisation beyond it. The motion and its forces are only those within the cell. Any error in HSE06's gap passes into these energies. So this capture's relaxation probably includes a step from one well to another, which one pair of parabolas doesn't describe, and no phonon energy, Huang–Rhys factor, barrier or width is given. This isn't the light of a transition within Cu's own d or f shells, which wasn't calculated. This hybrid's light, as it's calculated here, wasn't checked against measurement.", "Where Cu has a partly filled d or f shell, its levels are less sure, since its starting structures and spins come mostly from semilocal functionals, and a hybrid too can misplace such a shell.", "HSE06 often makes so wide a gap too narrow, by a few tenths of an eV or, in the widest, by over 2 eV, so levels may lie further from one edge or both than is given, and one just inside the true gap may be missed."], "on DD-RSH-CAM": ["Our DFT code then relaxed the perfect cell and 17 of the defect's structures in DD-RSH-CAM, on the same lattice. The perfect cell's atoms moved by up to 0.06 Å, which gained 0.20 eV, and the defect's structures were given the same moves beforehand. The valence-band top and the gap of 6.53 eV are DD-RSH-CAM's by our DFT code for the crystal's own cell, whose atoms were relaxed likewise, but on a k-mesh and with its symmetry kept. That widened the gap by 0.14 eV. DD-RSH-CAM's share of exact exchange falls from 100% at short range to 21% at long range, which is the inverse of the crystal's electronic permittivity, and is half way between at 0.3 Å. Where a band edge is made of d levels whose shell isn't full, DD-RSH-CAM's gap can be far too wide: by 1 to 3 eV in the monoxides from MnO to NiO (Liu et al., 2020, J. Phys.: Condens. Matter 32, 015502). In our tests it is 0.7 eV too wide in TiO₂, whose shell is empty, and in LiCoO₂, whose cobalt has no moment, it is 6.5 eV where HSE06 gives 4.2.", "At each structure's end our DFT code searched for a lower electronic state, with the net spin free. The atoms were held in that search, so it can miss a state that is lower only once they have moved. At a charge of +3 the state that counts is that search's, with four unpaired electrons, and lies 0.08 eV below the state with two unpaired electrons from which the search began, which is part of its gain on relaxing. At a charge of −1 the state that counts is that search's, with opposed moments and no net spin, and lies 0.71 eV below the state with no net spin from which the search began, which is part of its gain on relaxing.", "At a charge of +1 the defect was also relaxed from the structure and spin that it has in HSE06, which gave no clearly lower state that it holds tightly. At a charge of −3 the defect was also relaxed from the structure and spin that it has in HSE06, which gave no clearly lower state that it holds tightly. Last, this hybrid relaxed the defect straight from each supplied structure. At +1 that gave the state that counts, whose gain on relaxing is from there.", "With r²SCAN, VASP also relaxed the states that are stable or nearly so in a larger supercell, of 144 atoms whose images lie 12.4 Å apart, and corrected them likewise. That changed their energies by +0.28 eV at +3, +0.15 eV at +2, +0.05 eV at +1, +0.02 eV at 0, +0.03 eV at −1, +0.04 eV at −2 and +0.09 eV at −3. DD-RSH-CAM wasn't run in that cell, and its energies at those charges are given the same changes. A still larger cell might move a level by up to as much again, either way. Any other charge takes the change of the nearest one that was repeated. But the hybrid's state takes +0.01 eV at +1 instead, which is r²SCAN's change for another of its structures or spins.", "As the Fermi level rises through the gap, the defect's charge goes from +3 to +1, then −2, then −3. (+3/+1) lies 0.84 eV above the valence-band top and 5.68 eV below the conduction-band bottom. It takes more than one electron at once (negative U), and there the charge +2 lies 0.53 eV higher. (+1/−2) lies 2.07 eV above the valence-band top and 4.46 eV below the conduction-band bottom. It takes more than one electron at once (negative U), and there the charge 0 lies 0.56 eV higher and −1 lies 0.29 eV higher. (−2/−3) lies 5.79 eV above the valence-band top and 0.73 eV below the conduction-band bottom.", "Counting from the valence-band top, the study from r²SCAN's energies, in HSE06's gap of 5.4 eV, has (+3/+1) at 0.16 eV; (+1/−1) at 1.15 eV; (−1/−2) at 1.89 eV; (−2/−3) at 4.05 eV. That puts (+3/+1) 5.22 eV, (+1/−1) 4.23 eV, (−1/−2) 3.49 eV and (−2/−3) 1.33 eV below HSE06's conduction-band bottom. Not all of that study's levels are settled.", "At a charge of −3, it has 4 O at 2.05 to 2.48 Å, where Zr had 7 O at 2.04 to 2.28 Å (of which 3 O are now 2.51 to 2.70 Å away), and lies 0.3 Å off the site. At a charge of −2, with one unpaired electron and 85% of the atoms' spin on one Cu, it has 4 O at 1.91 to 2.12 Å, where Zr had 7 O at 2.04 to 2.28 Å (of which 3 O are now 2.76 to 2.94 Å away), and lies 0.6 Å off the site. At a charge of +1, with two unpaired electrons and 73% of the atoms' spin on one Cu and one O, it has 5 O at 1.94 to 2.15 Å, where Zr had 7 O at 2.04 to 2.28 Å (of which 2 O are now 2.71 Å away), and lies 0.8 Å off the site, and one O atom has moved 1.5 Å off its site, and two O have formed a bond of 1.29 Å.", "The defect's own relaxation in DD-RSH-CAM gained 0.85 eV at +3, 0.23 eV at +2, 0.23 eV at +1, 0.15 eV at 0, 0.79 eV at −1, 0.04 eV at −2 and 0.20 eV at −3.", "The following capture's numbers are only for information, and aren't settled, since one of its two states isn't counted as stable. At a charge of −1 the defect can capture an electron from the conduction-band bottom, which frees 4.74 eV. The atoms then move, by 3.3 amu^½ Å in mass-weighted distance, and give 1.44 eV to phonons, so the emission peaks at 3.30 eV. Of that relaxation, 0.38 eV is the correction for the cell's size, mostly for the ions' polarisation beyond it. The motion and its forces are only those within the cell. By the forces that set off that motion, the phonons' mean energy is 50 meV, and so the Huang–Rhys factor is 29. That makes the band 0.63 eV wide at half its height in the cold, and 0.73 eV at 300 K. The two states' parabolas cross 1.9 eV up, which is the classical barrier to capture without light. Any error in DD-RSH-CAM's gap passes into these energies. This capture is at the level (−1/−2), 1.78 eV above the valence-band top and 4.74 eV below the conduction-band bottom. That isn't among the levels above, since the state at a charge of −1 misses being stable by 0.29 eV where it comes nearest. In that state, it has 4 O at 1.92 to 2.14 Å, where Zr had 7 O at 2.04 to 2.28 Å (of which 3 O are now 2.58 to 2.78 Å away), and lies 0.5 Å off the site.", "Where Cu has a partly filled d or f shell, its levels are less sure, since its starting structures and spins come mostly from semilocal functionals, and a hybrid too can misplace such a shell.", "In the study in r²SCAN, the last hole at a charge of +3 is bound hardly more deeply, if at all, than one that traps itself in the perfect crystal, which gains 0.35 eV with its self-interaction avoided. So it may belong or pass to the host, and that charge may not be stable.", "The search can miss holes that are trapped on separate anions, and the hybrid was given a further start for them only where its notes say so, on one choice of atoms. So a state with several holes may lie lower than any here, by some tenths of an eV or more, which would move or add levels on the valence band's side.", "No charge more positive than +3 was calculated, though it may reach one, so a level may be missing, and the formation energy too high."]}, "run_times": ["HSE06 single point, with a search for lower states, in our DFT code, 2 runs (72 atoms): 518 to 1,870 s each on 8 vCPUs (AMD EPYC, Intel Xeon).", "HSE06 relaxation, with a search for lower states, in our DFT code, 19 runs (72 atoms): 307 to 12,456 s each on 8 vCPUs (AMD EPYC, Intel Xeon).", "HSE06 band edges of the host in our DFT code (12 atoms): 26 s on 16 vCPUs (AMD EPYC).", "HSE06 relaxation of the host's own cell in our DFT code (12 atoms): 180 s on 8 vCPUs (Intel Xeon).", "HSE06 band edges of the host in our DFT code (12 atoms): 40 s on 8 vCPUs (AMD EPYC).", "DD-RSH-CAM single point, with a search for lower states, in our DFT code, 2 runs (72 atoms): 738 to 1,180 s each on 8 vCPUs (AMD EPYC, Intel Xeon).", "DD-RSH-CAM relaxation, with a search for lower states, in our DFT code, 16 runs (72 atoms): 609 to 15,930 s each on 8 vCPUs (AMD EPYC, Intel Xeon).", "DD-RSH-CAM band edges of the host in our DFT code (12 atoms): 32 s on 16 vCPUs (AMD EPYC).", "DD-RSH-CAM relaxation of the host's own cell in our DFT code (12 atoms): 278 s on 8 vCPUs (Intel Xeon).", "DD-RSH-CAM band edges of the host in our DFT code (12 atoms): 132 s on 8 vCPUs (AMD EPYC).", "HSE06 relaxation, with a search for lower states, in our DFT code, 2 runs (72 atoms): 23 to 40 s each on one H100.", "DD-RSH-CAM relaxation, with a search for lower states, in our DFT code, 2 runs (72 atoms): 99 s each on one H100.", "HSE06 single point of a reference in our DFT code, 2 runs (1 to 2 atoms): 38 to 41 s each on 8 vCPUs (AMD EPYC).", "r²SCAN single point, with a search for lower states, in our DFT code, 6 runs (72 atoms): 38 to 321 s each on 8 vCPUs (AMD EPYC, AMD EPYC 9755, Intel Xeon).", "r²SCAN single point of a reference in our DFT code, 2 runs (1 to 2 atoms): 4 to 8 s each on 8 vCPUs (AMD EPYC).", "G₀W₀ of the host in our DFT code (12 atoms): 14 s on 16 vCPUs (AMD EPYC).", "G₀W₀ of a doped supercell in our DFT code, 3 runs (72 atoms): 89 to 202 s each on 16 vCPUs (Intel Xeon, Intel Xeon 6975P-C)."]}